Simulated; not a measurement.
{"formula": "CsGdHgSe3", "space_group": "Cmcm", "property": "relaxed structure and ground state", "method": {"name": "rVV10", "program": "VASP 6.6.1", "in_general": "The crystal is relaxed with density functional theory in VASP, a plane-wave PAW code, using rVV10, a nonlocal van der Waals functional, with spin. DFT starts from a learned potential's guess (PET-MAD or PET-OMat) where that lies near the starting structure, and from the starting structure too where the guess goes far. A few collinear magnetic orders are tried wherever a moment survives, and the relaxation keeps the starting symmetry unless such an order lowers it. All this is at 0 K, for perfectly ordered crystals, without zero-point energy, spin–orbit coupling or a Hubbard U. VASP gives the energies, forces and stresses, and our own optimiser moves the atoms and the cell, with the stress corrected for the finite cutoff."}, "structure": {"cell": {"a": 4.344, "b": 15.841, "c": 11.248}, "sites": [["Cs", "4c", 0, 0.2566, 0.25], ["Gd", "4a", 0, 0, 0], ["Hg", "4c", 0, 0.5499, 0.25], ["Se", "4c", 0, 0.9382, 0.25], ["Se", "8f", 0, 0.3748, 0.5395]], "relaxed_in": "rVV10", "starting_structure": "a measured one from the Crystallography Open Database", "before_relaxation": {"space_group": "Cmcm", "cell": {"a": 4.276, "b": 15.877, "c": 11.114}, "sites": [["Cs", "4c", 0, 0.2566, 0.25], ["Gd", "4a", 0, 0, 0], ["Hg", "4c", 0, 0.546, 0.25], ["Se", "4c", 0, 0.9392, 0.25], ["Se", "8f", 0, 0.3772, 0.544]]}}, "values": {"volume_Å3_per_atom": 32.25, "density_g_per_cm3": 6.24, "formation_energy_eV_per_atom": -1.236, "band_gap_eV": 1.12, "least_direct_gap_eV": 1.12, "magnetic_order": "antiferromagnetic", "net_spin_moment_μB_per_formula_unit": 0.0, "largest_atomic_spin_moment_μB": 6.89}, "measured": ["Measured at 153 K: a = 4.276 Å, b = 15.877 Å and c = 11.114 Å (Mitchell et al., Inorganic Chemistry, 2003; COD 4313801). The relaxed volume is 2.6% larger. In the measured cell, the relaxed fractional coordinates put every atom within 0.07 Å of its measured place."], "notes_on_the_results": {"notes": ["Relaxed CsGdHgSe₃: space group Cmcm, 12 atoms in the primitive cell, 32.25 Å³ per atom, 6.24 g/cm³", "Neighbours: Cs has 8 Se (2 at 3.60, 2 at 3.76 and 4 at 3.83 Å). Gd has 6 Se (4 at 2.97 and 2 at 2.98 Å) [GdSe₆ octahedron, angles 86 to 94°]. Hg has 4 Se (2 at 2.65 and 2 at 2.80 Å) [HgSe₄ tetrahedron, angles 102 to 127°]. Se1 has 2 Hg at 2.80 Å, 2 Gd at 2.98 Å and 2 Cs at 3.60 Å. Se2 has 1 Hg at 2.65 Å, 2 Gd at 2.97 Å and 3 Cs (1 at 3.76 and 2 at 3.83 Å). The shortest Gd–Hg distance is 3.64 Å and Cs–Hg 3.93 Å.", "Formation energy: −1.236 eV per atom, from bcc Cs (space group Im-3m), hcp Gd (space group P6_3/mmc, antiferromagnetic in rVV10, unlike the real metal), bcc Hg (space group Im-3m; rVV10 puts this form 18 meV per atom lower than α-Hg) and trigonal Se (space group P3_121).", "Magnetism: antiferromagnetic, with no net moment. Spins are parallel out to 4.34 Å, and opposed in all of the Gd–Gd pairs at 5.62 Å and in all at 7.11 Å. The spins form alternating (001) layers, 5.6 Å apart. The pairs that Se bridges at over 140° are Gd–Se–Gd at 5.62 Å (142°), all opposed. The moments within atomic spheres, whose radii are about 0.4 of each atom's shortest bond and so grow with it, are Gd ±6.89 μB.", "No state is clearly lower than this one, of those found from nine collinear starts. On the structure relaxed from parallel spins, rougher runs with fewer k-points give the states these energies in meV per Gd, by the share of Gd–Gd pairs that are opposed: all at 4.34 Å, all at 5.62 Å and half at 8.21 Å, −5.1; all at 4.34 Å, half at 5.62 Å and half at 8.21 Å, −4.7; all at 4.34 Å, none at 5.62 Å and half at 8.21 Å, −3.4; none at 4.34 Å, all at 5.62 Å and all at 8.21 Å, −2.5; this order (none at 4.34 Å, all at 5.62 Å and none at 8.21 Å), −2.1; parallel, 0. With the full k-points, and relaxed only where that promised a gain, this state lies 1.5 meV per Gd below parallel spins. Relaxing this order promised next to no gain, so its structure is the one to which the parallel start relaxed. The list leaves out further states, from −1.3 up.", "Band gap (rVV10): 1.12 eV, direct, at Γ. The conduction bands are as low at the zone-boundary point k = (0, 1, 0), to within 0.01 eV. Here k is in the reciprocal axes of the conventional cell."]}, "run_times": {"this_calculation": ["VASP, rVV10 single point, 8 runs (12 atoms, spin-polarised): from 71 s (12 k-points, light settings) to 12 min (80 k-points) on 16 vCPUs, summing to 36 min.", "VASP, rVV10 single point, 8 runs (24 atoms, spin-polarised): from 3.5 min (6 k-points, light settings) to 18 min (40 k-points) on 32 vCPUs, summing to 55 min.", "The learned potential PET-OMat, finite-difference Hessian to precondition DFT's relaxation (12 atoms): 12 s on 4 vCPUs (AMD EPYC).", "VASP, rVV10 relaxation (12 atoms, 20 k-points, spin-polarised, 4 steps): 8.6 min on 16 vCPUs (Intel Xeon).", "VASP, rVV10 single point with band energies (12 atoms, 80 k-points, bands at 72 k-points, spin-polarised): 18 min on 16 vCPUs (AMD EPYC).", "Together these used 46 vCPU-hours."]}}